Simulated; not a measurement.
{"formula": "Ba4Ta2O9", "space_group": "P6_3/m", "property": "point defect", "of": {"defect": "N on O's site", "site": ["O", "6h", 0.4738, 0.046, 0.25]}, "method": {"name": "r²SCAN supercell at one k-point, searched from several starting structures in PBEsol, corrected for its size, and set against HSE06's band edges", "program": "VASP 6.6.1, with our DFT code for the band edges and the permittivity, and pydefect 0.10.1 for the correction", "known_error": "Twenty-four acceptors' levels were 0.26 eV from measured ones on average, and mostly too deep; formation energies were 0.5 eV off for Schottky and Frenkel pairs, nearly all in halides, and a like calculation of neutral oxygen vacancies was 0.8 eV off."}, "notes": ["Only the nearest neighbours are listed, so longer bonds may be left out.", "The remaining notes are on the crystal's structure and ground state.", "In a wide-gap oxide of Ti, V, Nb, Ta, Mo or W, the gap in r²SCAN is typically 0 to 15% below the measured edge of absorption, by our tests."], "caution": "Some of these results are doubtful; see the notes after them.", "structure": {"cell": {"a": 6.095, "c": 16.528}, "sites": [["Ba", "2a", 0, 0, 0.25], ["Ba", "2b", 0, 0, 0], ["Ba", "4f", "1/3", "2/3", 0.1336], ["Ta", "4f", "1/3", "2/3", 0.6596], ["O", "6h", 0.4738, 0.046, 0.25], ["O", "12i", 0.1089, 0.3562, 0.6084]], "relaxed_in": "r²SCAN", "starting_structure": "a calculated one from the Materials Project"}, "values": {"stable_charges": null, "transition_levels": null, "formation_energy_with_fermi_level_at_valence_band_top_eV": null, "formation_energy_with_fermi_level_in_mid_gap_eV": null}, "ground_state": {"method": "r²SCAN", "program": "our DFT code", "energy_above_hull_meV_per_atom": 0, "magnetic_order": "none"}, "notes_on_the_results": {"notes": ["Charges from +3 to −1 were calculated, in a supercell of 90 atoms whose images lie 10.6 Å apart. There, at one mean-value k-point, away from Γ, VASP relaxed 15 defect structures with PBEsol, and then, with r²SCAN, the best at each charge that the defect held. A relaxation stops, often at its first step in the second functional, once it is predicted to gain under 4 meV more in the first or 8 meV in the second, and that gain is counted. One that runs out of steps may have up to 50 meV left. The size correction (after Kumagai and Oba) uses a static permittivity of 13.6 to 18.7 by axis. Of two sites it is on the one that is lowest at a charge of −1, by 0.10 eV in PBEsol. Its other charges were started only there, and on another site its levels may differ.", "The band edges are HSE06's, by our DFT code, 5.6 eV apart. Aligned by the mean electrostatic potential, HSE06's valence-band top lies 0.73 eV below r²SCAN's, and its conduction-band bottom 0.30 eV above r²SCAN's, whose gap is 4.55 eV with the supercell's settings. These values leave out spin–orbit coupling, which hardly changes the ground state's gap. Unless it is said below, a deep level stays put while those edges move, so its depth changes by that edge's shift.", "The defect's levels aren't settled, since at a charge of +3 and +1 a run didn't finish or didn't settle.", "The study goes on without counting those runs of the defect, so none of the numbers below is settled. That leaves no calculated state at a charge of +3, though one there may be stable. It may lie far lower, so any formation energy below may be far too high, and any charge beyond those that were calculated is a guess. As the Fermi level rises through the gap, the defect's charge goes from +2 to +1, then 0, then −1. (+2/+1) lies 1.12 eV above the valence-band top and 4.47 eV below the conduction-band bottom. (+1/0) lies 1.57 eV above the valence-band top and 4.02 eV below the conduction-band bottom. (0/−1) lies 2.42 eV above the valence-band top and 3.17 eV below the conduction-band bottom. A missing state could only deepen the acceptor level.", "At a charge of −1, it has 2 Ta at 2.06 Å and 3 Ba at 2.80 Å, where O had 2 Ta at 2.15 Å and 3 Ba at 2.76 to 2.79 Å. At a charge of 0, with one unpaired electron and 68% of the atoms' spin on one N, it has 2 Ta at 2.17 Å and 3 Ba at 2.83 to 2.86 Å, where O had 2 Ta at 2.15 Å and 3 Ba at 2.76 to 2.79 Å. At a charge of +1, it has 1 O at 1.56 Å and 2 Ta at 2.14 Å, where O had 2 Ta at 2.15 Å and 3 Ba at 2.76 to 2.79 Å (of which 3 Ba are now 3.04 to 3.52 Å away), and lies 0.6 Å off the site. At a charge of +2, with one unpaired electron and 59% of the atoms' spin on one N, it has 1 O at 1.41 Å and 2 Ta at 2.27 Å, where O had 2 Ta at 2.15 Å and 3 Ba at 2.76 to 2.79 Å (of which 3 Ba are now 3.09 to 3.13 Å away), and one O atom has moved 1.1 Å towards the defect's site.", "Formation energy, not settled: 1.77 eV with the Fermi level in mid-gap (−0.54 eV at the valence-band top and −1.02 eV at the conduction-band bottom), under the conditions of growth that favour the defect most, with chemical potentials, counted from the elements at 0 K, of −1.03 eV for N and −4.01 eV for O, in equilibrium with N₂ gas at 1000 K and 1 bar and solid Ba₂TaO₃N from OQMD. Where the energy is below zero, the defect would form until it had moved the Fermi level.", "At a charge of 0 the defect can capture an electron from the conduction-band bottom, which frees 3.17 eV. Its luminescence isn't settled, since its levels aren't, so these numbers are only for information. The atoms then move, by 3.4 amu^½ Å in mass-weighted distance, and give 1.16 eV to phonons, so the emission peaks at 2.00 eV. Of that relaxation, 0.32 eV is the correction for the cell's size, mostly for the ions' polarisation beyond it. The motion and its forces are only those within the cell. By the forces that set off that motion, the phonons' mean energy is 49 meV, and so the Huang–Rhys factor is 24. That makes the band 0.56 eV wide at half its height in the cold, and 0.65 eV at 300 K. The two states' parabolas cross 0.86 eV up, which is the classical barrier to capture without light. Any error in HSE06's gap passes into these energies.", "At a charge of +3 and +1 at least one starting structure didn't settle, or rearranged the whole cell, and is left out.", "The remaining notes are on the crystal's structure and ground state.", "The crystal's relaxation began in space group P2_1/c with 60 atoms in the primitive cell, and ended within 0.03 Å of the higher symmetry of space group P6_3/m."]}, "run_times": {"this_property": ["Our DFT code, HSE06 single point with band energies (30 atoms, 18 k-points, bands at 1 k-point): 2.2 min on 16 vCPUs (AMD EPYC).", "Our DFT code, r²SCAN single point with band energies (30 atoms, 50 k-points, bands at 4 k-points): 20 s on 4 vCPUs (AMD EPYC).", "Our DFT code, r²SCAN DFPT Γ-point phonons, permittivity and Born charges with their ground state (30 atoms, 32 k-points, further k-points of its own for the field's response): 2.1 min on 16 vCPUs (AMD EPYC).", "pydefect, finite-size charge corrections, 13 runs: 3 to 4 s each on 4 vCPUs (AMD EPYC), summing to 40 s.", "Its runs, timed or not, include those on the perfect crystal, and any on an element, but not those behind its hull of competing phases."]}}